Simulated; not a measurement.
{"series": "The hop of an interstitial He in crystals with a gap, at the charge 0", "what_changes": "the host", "about": "These values are gathered from the members' own records, and the series may have further members that aren't given here. A pair of members is compared in the methods that have both. The methods disagree on it if two put it in opposite orders, each by more than any stated margin, and it's otherwise too close to tell if one is within that margin. Signs are counted likewise. A percentage is null where the mean size is within the margin. Agreement between methods doesn't show that they're right.", "quantities": [{"quantity": "the migration volume, in Å³", "methods_and_checks": ["Plane-wave PAW DFT, from supercells' stresses, with each method on its own lattice. This kind missed its check against measurements. The main methods missed five measured migration volumes, all small, by 93% of their mean size on average. Only one was in a host with a gap, germanium, where r²SCAN has the right sign but over twice the size. No saddle's anisotropy was checked. A migration volume can depend on the supercell's size, mostly in oxides and Ge. In r²SCAN a larger supercell changed 13 of 77 migration volumes by over 10% and 0.5 Å³, with a median of 19% among those. Ten of them were among the 32 in oxides, and two among the five in Ge."], "members": [{"member": "3C-SiC"}, {"member": "4H-SiC"}, {"member": "In0.5Ga0.5As ordered in (001) planes"}, {"member": "SiGe ordered as zinc blende"}, {"member": "anatase TiO2"}, {"member": "bixbyite In2O3"}, {"member": "bixbyite Sc2O3"}, {"member": "bixbyite Y2O3"}, {"member": "diamond", "HSE06": 1.0}, {"member": "fluorite-type CaF2", "r²SCAN": 6.3, "HSE06": 7.4, "PBEsol": 6.7}, {"member": "germanium"}, {"member": "monoclinic HfO2"}, {"member": "monoclinic ZrO2"}, {"member": "orthorhombic Si2N2O"}, {"member": "polar Hf0.5Zr0.5O2 with its cations ordered"}, {"member": "polar orthorhombic HfO2"}, {"member": "rhombohedral LaAlO3", "note": "This volume probably depends on the supercell."}, {"member": "rock-salt MgO"}, {"member": "rutile GeO2"}, {"member": "rutile SnO2"}, {"member": "silicon"}, {"member": "wurtzite AlN", "r²SCAN": 2.0, "PBEsol": 2.0}, {"member": "wurtzite BeO"}, {"member": "wurtzite ZnO"}, {"member": "zinc-blende AlAs", "r²SCAN": 2.8, "HSE06": 2.8, "PBEsol": 2.7}, {"member": "zinc-blende BAs"}, {"member": "zinc-blende BN", "r²SCAN": 1.6}, {"member": "zinc-blende CdTe", "r²SCAN": 3.0, "HSE06": 3.1, "PBEsol": 2.9}, {"member": "zinc-blende GaAs", "r²SCAN": 2.8, "HSE06": 2.8, "PBEsol": 2.8}, {"member": "zinc-blende GaP"}, {"member": "zinc-blende GaSb", "HSE06": 3.2, "PBEsol": 3.4}, {"member": "zinc-blende InP"}, {"member": "zinc-blende ZnS"}, {"member": "zinc-blende ZnSe", "r²SCAN": 2.8, "HSE06": 2.9, "PBEsol": 2.7}, {"member": "zinc-blende ZnTe", "r²SCAN": 3.5, "HSE06": 3.6}, {"member": "zircon-type HfSiO4"}, {"member": "zircon-type ZrSiO4"}, {"member": "α-Al2O3"}, {"member": "α-quartz"}, {"member": "β-Ga2O3"}, {"member": "θ-Al2O3"}]}]}